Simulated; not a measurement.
{"formula": "HoAu3", "space_group": "Pmmn", "property": "relaxed structure and formation energy", "method": {"name": "r²SCAN", "program": "our DFT code", "known_error": "On compounds of trivalent lanthanides with 4f in the core in our tests, it missed measured volumes by 1.5% and five formation enthalpies by 0.1 eV per atom on average. Its competing phases and elements may have used one too. Put on one zero, their energies agreed within 0.13 meV per atom in nine of ten, but about one magnetic run in fifty ended in another state."}, "notes": ["A learned potential took the relaxation's first steps, and DFT finished it. No distortion of lower symmetry was looked for, except any that an order of spins or orbitals brings, so the crystal may be unstable against one.", "The values with spin–orbit coupling rest on a further run, with no atom moved. All the others leave it out. The coupling's change in the states at the Fermi level is from a coarse mesh of k-points, which in our tests left it up to 0.06 per eV per atom off.", "The hull is built from a list of measured and predicted phases of these elements, in the same method. Most of those were relaxed by a learned potential and then loosely by DFT, which in a few left the potential's cell as it was.", "The states at the Fermi level are averaged over about 0.1 eV.", "A label such as Au1 counts that element's sites, in the structure's order.", "Ho is calculated as trivalent, with its 4f electrons held in the core, so their moment and levels are left out. Its PAW file is pslibrary's, regenerated with an added f projector that was set by agreement with VASP.", "Its values with spin–orbit coupling are our DFT code's without it, plus the changes that VASP finds in r²SCAN, since our DFT code can't add it with our PAW files that hold 4f electrons in the core."], "caution": "Some of these results are doubtful; see the notes after them.", "values": {"formation_energy_eV_per_atom": -0.785, "energy_above_hull_meV_per_atom": 0, "band_gap_eV": 0.0, "states_at_fermi_level_per_eV_per_atom": 0.32, "unenhanced_sommerfeld_coefficient_mJ_per_K2_per_mol_of_atoms": 0.74, "density_g_per_cm3": 16.1, "volume_Å3_per_atom": 19.49, "magnetic_order_without_4f_moments": "none", "formation_energy_with_spin_orbit_eV_per_atom": -0.779, "band_gap_with_spin_orbit_eV": 0.0, "states_at_fermi_level_with_spin_orbit_per_eV_per_atom": 0.33, "dimensions_of_bonding": 3, "is_polar": false, "nearest_neighbours_Å": {"Au–Au": 2.93, "Ho–Au": 2.97}, "neighbours": {"Ho": "12 Au at 2.97 to 3.06 Å [anticuboctahedron]", "Au1": "8 Au (2 at 2.93, 2 at 2.97 and 4 at 3.08 Å) and 4 Ho (2 at 2.99 and 2 at 3.06 Å) [anticuboctahedron]", "Au2": "8 Au at 2.93 to 3.14 Å and 4 Ho (1 at 2.97, 1 at 3.02 and 2 at 3.05 Å) [anticuboctahedron]"}, "lowest_mixture_of_other_formulas": [{"formula": "HoAu4", "space_group": "I4/m", "share_of_atoms": 0.625, "formation_energy_eV_per_atom": -0.647, "structure_is_from": "the Materials Project"}, {"formula": "HoAu2", "space_group": "I4/mmm", "share_of_atoms": 0.375, "formation_energy_eV_per_atom": -0.955, "structure_is_from": "the Materials Project"}], "energy_above_that_mixture_meV_per_atom": -23}, "measured": ["Measured at an unlisted temperature: a = 4.966 Å, b = 6.060 Å and c = 5.086 Å (McMasters et al., Journal of the Less Common Metals, 1971; COD 1510499). The relaxed volume is 1.9% larger. In the measured cell, the relaxed fractional coordinates put every atom within 0.06 Å of its measured place.", "Measured: volume 19.13 Å³/atom (diffraction)."], "structure": {"origin_choice": 2, "cell": {"a": 4.994, "b": 6.124, "c": 5.097}, "sites": [["Ho", "2a", 0.25, 0.25, 0.1559], ["Au", "2b", 0.25, 0.75, 0.1655], ["Au", "4e", 0.25, -0.0066, 0.6613]], "relaxed_in": "r²SCAN", "before_relaxation": {"source": "a measured one from the Crystallography Open Database", "space_group": "Pmmn", "origin_choice": 2, "cell": {"a": 4.966, "b": 6.06, "c": 5.086}, "sites": [["Ho", "2a", 0.25, 0.25, 0.155], ["Au", "2b", 0.25, 0.75, 0.155], ["Au", "4e", 0.25, 0, 0.655]]}}, "notes_on_the_results": {"notes": ["The formation energy is relative to hcp Ho (with weak ferromagnetic 5d moments in r²SCAN; another order or stacking of that metal may lie slightly lower) and fcc Au.", "Learned potentials relaxed some other structures of this formula and put them higher, and DFT didn't calculate them, so one may still be lower. The nearest are in space groups Cmcm and Fm-3m, and are estimated to lie about 40 and 60 meV per atom higher.", "The relaxed crystal is itself among the listed phases, one from the Materials Project, and the Materials Project or the COD lists a sample in its space group.", "Formation energies here have false steps from one lanthanide to the next. The energy above the hull mostly cancels these steps. These calculations overstate the lanthanides' contraction. In our r²SCAN tests against measured cells, insulators' volumes were typically 2% too large with Pr or Nd and 1 to 2% too small with Dy to Tm, against 0.5% too large with Y, La or Lu.", "No lower state came from starting with parallel spins."]}, "run_times": {"relaxation_and_ground_state": ["Our DFT code, r²SCAN single point, 5 runs (8 atoms): from 7 s (72 k-points, spin-polarised) to 21 s (588 k-points) on 4 vCPUs (AMD EPYC), summing to 58 s.", "Our DFT code, r²SCAN relaxation, 2 runs (8 atoms): 7 s (240 k-points, 5 steps) and 13 s (588 k-points, 6 steps) on 16 vCPUs (AMD EPYC).", "Our DFT code, r²SCAN single point with band energies (8 atoms, 300 k-points, bands at 255 k-points): 11 s on 16 vCPUs (AMD EPYC)."]}}